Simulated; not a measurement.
{"formula": "MgSn2O3", "space_group": "Pnma", "property": "point defect", "of": {"defect": "interstitial H"}, "method": {"name": "DD-RSH-CAM supercell at one k-point, with the atoms held where r²SCAN left them after a search in PBEsol, and corrected for its size", "program": "VASP 6.6.1, with our DFT code for the band gap and the permittivities, and pydefect 0.10.1 for the correction", "known_error": "Hydrogen's levels were 0.13 eV from measured ones on average in eight semiconductors."}, "notes": ["Charges from +1 to −1 were calculated, in a supercell of 96 atoms whose images lie 9.6 Å apart. There, at one mean-value k-point, away from Γ, VASP relaxed twelve defect structures with PBEsol, and then, with r²SCAN, the best at each charge that the defect held. A relaxation stops, often at its first step in the second functional, once it is predicted to gain under 4 meV more in the first or 8 meV in the second, and that gain is counted. One that runs out of steps may have up to 50 meV left. The size correction (after Kumagai and Oba) uses a static permittivity of 12 to 20 by axis.", "VASP then ran DD-RSH-CAM on four of the defect's structures and on the perfect cell, with the atoms held. Those are the states that were stable in r²SCAN or might become so, and the hybrid hasn't tested any other charge. The valence-band top is the perfect cell's highest level, moved by r²SCAN's step from its k-point to the true top, and the gap of 1.9 eV is DD-RSH-CAM's by our DFT code. These values leave out spin–orbit coupling, which hardly changes the ground state's gap. DD-RSH-CAM's share of exact exchange falls from 100% at short range to 16% at long range, which is the inverse of the crystal's electronic permittivity, and is half way between at 0.4 Å.", "Only its likeliest places were calculated, so a lower one may have been missed. Only the nearest neighbours are listed, so longer bonds may be left out.", "In our tests on nine oxides of Zn, Cd or main-group metals, DD-RSH-CAM's gap was always wider than the measured one, by 0.7 eV on average. So this gap may be too wide, and levels may lie nearer one edge or both than is given.", "The remaining notes are on the crystal's structure and ground state.", "The gap in r²SCAN is typically 20 to 30% too narrow, by our tests."], "values": {"host_band_gap_eV": 1.89, "stable_charges": [1, -1], "transition_levels": [{"charges": "+1/-1", "above_valence_band_eV": 1.47, "below_conduction_band_eV": 0.42}]}, "structure": {"cell": {"a": 6.298, "b": 3.62, "c": 16.485}, "sites": [["Mg", "4c", 0.2205, 0.25, 0.1681], ["Sn", "4c", 0.2677, 0.25, 0.5037], ["Sn", "4c", 0.3571, 0.25, 0.8326], ["O", "4c", 0.0409, 0.25, 0.2675], ["O", "4c", 0.088, 0.25, 0.0513], ["O", "4c", 0.1771, 0.25, 0.6346]], "relaxed_in": "r²SCAN", "starting_structure": "a calculated one from the Open Quantum Materials Database"}, "ground_state": {"method": "r²SCAN", "program": "our DFT code", "energy_above_hull_meV_per_atom": 101, "magnetic_order": "none"}, "notes_on_the_results": {"notes": ["As the Fermi level rises through the gap, the defect's charge goes from +1 to −1. (+1/−1) lies 1.47 eV above the valence-band top and 0.42 eV below the conduction-band bottom. It takes more than one electron at once (negative U), and there the charge 0 lies 0.25 eV higher.", "Counting from the valence-band top, the study from r²SCAN's energies, in HSE06's gap of 1.6 eV, has (+1/−1) at 1.01 eV. That puts (+1/−1) 0.61 eV below HSE06's conduction-band bottom.", "At a charge of +1, it has 1 O at 0.98 Å. At a charge of −1, it has 1 Sn at 1.81 Å and 2 Mg at 2.13 Å."]}, "run_times": {"this_property": ["Our DFT code, r²SCAN DFPT permittivity and Born charges with their ground state (24 atoms, 48 k-points, 108-point k-mesh for the density and further k-points of its own for the field's response): 3.6 min on 4 vCPUs (AMD EPYC 9R05).", "Our DFT code, RPA@r²SCAN dielectric matrix at one q-point with its ground state (24 atoms, 4 k-points, 1,568 empty bands, 150 eV screening cutoff): 1.7 min on 16 vCPUs (AMD EPYC).", "Our DFT code, DD-RSH-CAM single point (24 atoms, 64 k-points): 70 s on 32 vCPUs (AMD EPYC).", "Our DFT code, DD-RSH-CAM's screened stand-in single point with band energies (24 atoms, 64 k-points, bands at 1 k-point): 4.3 min on 32 vCPUs (Intel Xeon).", "Our DFT code, r²SCAN single point (24 atoms, 30 k-points): 14 s on 4 vCPUs (AMD EPYC).", "Our DFT code, HSE06 single point with band energies (24 atoms, 64 k-points, bands at 1 k-point): 2.7 min on 32 vCPUs (AMD EPYC).", "Our DFT code, r²SCAN single point with band energies (24 atoms, 64 k-points, bands at 4 k-points): 30 s on 4 vCPUs (AMD EPYC).", "Our DFT code, r²SCAN DFPT Γ-point phonons, permittivity and Born charges with their ground state (24 atoms, 48 k-points, 231-point k-mesh for the density and further k-points of its own for the field's response): 4.8 min on 16 vCPUs (AMD EPYC).", "pydefect, finite-size charge corrections, 20 runs: 2 to 8 s each on 4 vCPUs, summing to 66 s.", "Its runs, timed or not, include those on the perfect crystal, and the semilocal search for the defect's structures."]}}